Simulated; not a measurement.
{"step": "Si2* → 2 Si*", "face": "Mo(321)", "about": "Part of a survey of atoms and small clusters of C, B, Si and P, some with N or O, which a precursor or co-reactant might leave in the thermal atomic layer deposition of Mo on itself. The slab was cut from the crystal at rev-vdW-DF2's lattice (a = 3.149 Å), and is 8.2 Å thick, with its lowest 45% of atoms held. It has narrow (110) terraces, between close-packed steps. In rev-vdW-DF2's tests of this slab with Cl, CO and an adatom, a finer k-mesh than the energies' moved an energy of adsorption by up to 0.02 eV (0.9%), a wider cell (where the site was the same) by 0.010 eV (0.5%), and more held layers by 0.007 eV (0.4%), where the percentages are of those energies' mean size.", "method": "Plane-wave PAW DFT in our DFT code. rev-vdW-DF2 made the structures and vibrations, from starts that learned potentials proposed, and r²SCAN+rVV10, optB88-vdW and RPBE are single points on those structures. optB88-vdW is close kin to rev-vdW-DF2, so their agreement shows little, and RPBE has no dispersion, so it binds large fragments too weakly. A star marks what is adsorbed. Each fragment is alone in its cell on a clean face, where a film that grows is crowded and rough. Energies are electronic, with no zero-point energy unless they say so. The slab is Mo66, with its lowest 30 atoms held, in a cell of 1.11 nm² by 22.5 Å, with a dipole correction. Its k-mesh is 2×2 shifted for structures and 3×3 for energies, which are extrapolated from a Gaussian smearing of 0.2 eV. Each energy had a search for lower electronic states. rev-vdW-DF2's also tested for a magnet, and the other methods have spin only where it found one. Wavenumbers are with the slab held still, so by the reduced mass the stretch of a bond to one of its atoms is too low, by up to about half where that atom is much the lighter. Reactants and products are each at their lowest found, and apart, from runs that aren't among those timed here. Atoms count as bonded within 1.22 times the sum of their covalent radii plus 0.1 Å, and hollows of different stacking aren't told apart.", "search": "The learned potential PET-MAD began 18 scans and 40 guesses with the bonds half made, and refined the lowest, which it also tried at 24 other places. Another learned potential climbed from 32 copies of the lowest tops. DFT tried 1 of the lowest paths, and a lower one may exist. Moves between sites and conformers are taken to be faster than the step. One calculator jumped between all these structures, which is the likely cause of any warning on its trajectory's energy.", "known_errors": ["Against 15 barriers of small molecules on Ru, Rh, Ir and NiAl, derived from measurements (three are those of functionals that match molecular beams, one of them RPBE), the mean absolute error was 0.41 eV (46% of the mean size) in rev-vdW-DF2, 0.50 (55%) in r²SCAN+rVV10, 0.35 (39%) in optB88-vdW and 0.16 (18%) in RPBE. On average rev-vdW-DF2 put the 7 from the gas 0.56 eV (77%) too low, the 5 splittings on the surface 0.29 eV (31%) too low and the 3 recombinations 0.28 eV (22%) too high. In rev-vdW-DF2, 29 differences between them of over 0.2 eV (0.87 on average) were 58% off, and 86% had the right sign. So rev-vdW-DF2 missed our pass mark (0.2 eV and 25%, with differences under 50% off and 85% right in sign). RPBE met it. Trends between faces are barely tested. No measured case had a halogen, a precursor or a large ligand, or was on Mo or a silicide.", "No measured case had B, Si, P, a bare cluster or a C–C scission, and the error in an energy of formation grows with each atom.", "A random 162 steps were searched again on PET-MAD alone, about three times as hard and from another seed. In rev-vdW-DF2 its top was over 0.1 eV lower (about 14% of a typical barrier) in 24, and that much higher in 11. Only 10 of the lower ones were converged saddles that lead to the products, and those were at most 0.5 eV lower.", "As a test of the program alone, VASP made r²SCAN+rVV10 single points on the same structures for 1099 steps of smaller fragments without spin. Its barriers differed from our DFT code's by a mean 0.004 eV (0.6% of their mean size), and by at most 0.03."], "outcome": "The top is a saddle that was converged on DFT's forces, with a negative curvature along its mode. DFT relaxations from its two sides gave the structures before and after it. Those could stop at 0.05 eV/Å, so either may be a shelf and no true minimum.", "top_above_the_reactants_eV": {"rev-vdW-DF2": 0.35, "r²SCAN+rVV10": 0.45, "optB88-vdW": 0.29, "RPBE": 0.36, "range": "0.16 eV, 44% of their mean size (0.16 eV without RPBE)"}, "reaction_energy_eV": {"rev-vdW-DF2": -0.16, "r²SCAN+rVV10": -0.13, "optB88-vdW": -0.19, "RPBE": -0.13, "range": "0.06 eV, 39% of their mean size (0.06 eV without RPBE)", "signs": "agree"}, "rates": {"about": "By transition-state theory, at kT/h over the highest in free energy of the top and the two sides, with no tunnelling, diffusion or count of equivalent paths. Where two fragments meet, a constant is per site, and is to be multiplied by both coverages. The adsorbate's atoms vibrate harmonically on a rigid slab, with imaginary modes and those under 50 cm⁻¹ raised to that, which understates the entropy of what is loosely bound.", "°C": [200, 300, 400], "forward": {"rev-vdW-DF2_zero_point_change_to_the_top_eV": -0.01, "rev-vdW-DF2_prefactor_over_the_top_at_300_°C_per_s": "3.7e+12", "log10_rate_constant_per_s": {"rev-vdW-DF2": [9.0, 9.6, 10.1], "r²SCAN+rVV10": [7.9, 8.7, 9.3], "optB88-vdW": [9.5, 10.1, 10.4], "RPBE": [8.8, 9.5, 9.9], "range": [1.6, 1.4, 1.1], "range_without_RPBE": [1.6, 1.4, 1.1]}}, "backward": {"rev-vdW-DF2_zero_point_change_to_the_top_eV": -0.01, "rev-vdW-DF2_prefactor_over_the_top_at_300_°C_per_s": "4.1e+12", "log10_rate_constant_per_s": {"rev-vdW-DF2": [7.4, 8.3, 9.0], "r²SCAN+rVV10": [6.6, 7.7, 8.4], "optB88-vdW": [7.5, 8.4, 9.1], "RPBE": [7.5, 8.4, 9.0], "range": [0.9, 0.7, 0.7], "range_without_RPBE": [0.9, 0.7, 0.7]}}}, "in_rev-vdW-DF2": {"apart": {"Si2*": "Si to 6 Mo (×2)", "Si*": "Si to 6 Mo"}, "along_the_path": {"before": {"eV_against_the_top_on_the_structures_mesh": -0.38, "parting_Si1–Si2_Å": 2.65, "bonded": "Si to 6 Mo (×2)"}, "top": {"eV_against_the_top_on_the_structures_mesh": 0.0, "parting_Si1–Si2_Å": 3.84, "bonded": "Si to 6 Mo; Si to 5 Mo"}, "after": {"eV_against_the_top_on_the_structures_mesh": -0.52, "parting_Si1–Si2_Å": 5.43, "bonded": "Si to 6 Mo (×2)"}}, "at_the_top": {"bonds_to_the_slab_Å": {"Si1–Mo(s)": [2.51, 2.58, 2.63, 2.83, 2.91, 2.91], "Si2–Mo(s)": [2.51, 2.55, 2.59, 3.14, 3.15]}, "bader_charge_e": -0.75, "bader_charges_e": {"Si1": -0.43, "Si2": -0.32}, "work_function_eV": {"clean": 4.45, "with_it": 4.67}, "d_band_centre_of_the_bonded_atoms_when_clean_eV": -0.2, "largest_move_of_a_slab_atom_Å": 0.2, "wavenumbers_cm-1": "90i 148 241 250 293 295", "structure_Å": "Si1 0.00 0.00 0.68; Si2 -2.78 2.65 0.84; Mo(s) -0.96 0.28 -1.62; Mo(s) 1.10 -1.59 -1.39; Mo(s) -0.01 2.61 -0.62; Mo(s) 2.04 0.82 -0.68; Mo(s) -0.92 -2.37 0.04; Mo(s) -2.82 -0.40 0.06; Mo(s) -2.94 2.14 -1.62; Mo(s) -1.93 4.52 -0.66; Mo(s) -4.87 1.33 0.05"}}, "doubts": ["Some of these results are doubtful; see the notes after them."], "notes_on_the_results": {"doubts": ["Si2* has Si and Si 2.65 Å apart, well beyond a single bond, so they're neighbours with at most a weak bond, and parting them may be no more than a hop."]}, "run_times": ["a search for a fragment's poses with the learned potential PET-MAD (68 atoms): 99 s on 16 vCPUs (Intel Xeon).", "a search for a step's saddles with the learned potential PET-MAD (68 atoms): 204 s on 16 vCPUs (AMD EPYC).", "rev-vdW-DF2 search for a saddle and its ends in our DFT code, with the learned potential PET-MAD choosing the steps (68 atoms): 837 s on 16 vCPUs (Intel Xeon).", "rev-vdW-DF2 relaxation of a slab in our DFT code (66 atoms): 29 s on 16 vCPUs (AMD EPYC).", "rev-vdW-DF2 single point on a slab in our DFT code, with a search for lower electronic states, 3 runs (66 to 68 atoms): 15 to 584 s each on 16 vCPUs (AMD EPYC, Intel Xeon).", "r²SCAN+rVV10 single point on a slab in our DFT code, with a search for lower electronic states, 2 runs (66 to 68 atoms): 109 to 323 s each on 16 vCPUs (AMD EPYC, Intel Xeon).", "optB88-vdW single point on a slab in our DFT code, with a search for lower electronic states, 2 runs (66 to 68 atoms): 31 to 126 s each on 16 vCPUs (AMD EPYC, Intel Xeon).", "RPBE single point on a slab in our DFT code, with a search for lower electronic states, 2 runs (66 to 68 atoms): 29 to 51 s each on 16 vCPUs (AMD EPYC).", "searches for saddles and their ends with a learned potential, and not DFT (68 atoms): 11 s on one shared H100.", "rev-vdW-DF2 force constants of an adsorbate by finite differences in our DFT code (68 atoms): 235 s on 16 vCPUs (Intel Xeon)."]}